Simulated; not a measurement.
{"formula": "Hf3Zr2In3", "space_group": "Pmmm", "property": "electric field gradients and quadrupole couplings", "method": {"name": "r²SCAN", "program": "dft", "known_error": "In our tests on 74 crystals, 83 quadrupole couplings of various elements lay typically 10% from the measured ones, and within 25% four times in five, though small ones can be far off."}, "notes": ["The gradients are for atoms at rest. Vzz is the tensor's principal value of largest size. A coupling is the size of eQVzz/h, for the isotope's tabulated quadrupole moment Q (Stone, IAEA, INDC(NDS)-0833, 2021). A site's number counts its element's sites in the structure's order.", "Spin–orbit coupling is left out, which can move the gradients at and beside Hf and In. In our tests it moved some heavy elements' by next to nothing, and Bi's in Bi₂Se₃ by over half."], "caution": "Some of these results are doubtful; see the notes after them.", "structure": {"cell": {"a": 4.382, "b": 4.383, "c": 9.098}, "sites": [["Hf", "1a", 0, 0, 0], ["Hf", "2r", 0, 0.5, 0.2475], ["Zr", "2s", 0.5, 0, 0.2503], ["In", "1c", 0, 0, 0.5], ["In", "1f", 0.5, 0.5, 0], ["In", "1h", 0.5, 0.5, 0.5]], "relaxed_in": "r²SCAN", "starting_structure": "a calculated one from the Alexandria database"}, "values": {"sites": {"Hf1": {"Vzz_1e21_V_per_m2": -27.4, "asymmetry": 0.06, "isotope": "177Hf", "quadrupole_coupling_size_MHz": 2236, "highest_NQR_line_MHz": 479}, "Hf2": {"Vzz_1e21_V_per_m2": -11.8, "asymmetry": 0.35, "isotope": "177Hf", "quadrupole_coupling_size_MHz": 961, "highest_NQR_line_MHz": 203}, "Zr": {"Vzz_1e21_V_per_m2": -4.19, "asymmetry": 0.2, "isotope": "91Zr", "quadrupole_coupling_size_MHz": 17.8, "highest_NQR_line_MHz": 5.31}, "In1": {"Vzz_1e21_V_per_m2": -13.6, "asymmetry": 0.02, "Vzz_axis": "along c", "isotope": "115In", "quadrupole_coupling_size_MHz": 254, "highest_NQR_line_MHz": 42.3}, "In2": {"Vzz_1e21_V_per_m2": 0.69, "asymmetry": 0.31, "Vzz_axis": "along a", "isotope": "115In", "quadrupole_coupling_size_MHz": 12.9, "highest_NQR_line_MHz": 2.12}, "In3": {"Vzz_1e21_V_per_m2": -16.5, "asymmetry": 0.03, "Vzz_axis": "along c", "isotope": "115In", "quadrupole_coupling_size_MHz": 308, "highest_NQR_line_MHz": 51.4}}}, "ground_state": {"method": "r²SCAN", "program": "dft", "energy_above_hull_meV_per_atom": 28, "magnetic_order": "none"}, "notes_on_the_results": {"notes": ["By Löwdin's projections, In1's p orbital along the axis of Vzz holds 0.95 electrons, and the two across it 0.72 each on average; In2's p orbital along the axis of Vzz holds 0.88 electrons, and the two across it 0.89 each on average; In3's p orbital along the axis of Vzz holds 0.98 electrons, and the two across it 0.70 each on average. These counts move charge from anions to cations, so they compare only between sites with like neighbours, and to about 0.03 electron. In our tests such counts followed large changes of a gradient, but not always those of about 10%.", "At Hf1, Hf2 and Zr, a coarser mesh of k-points may change the gradient by up to a quarter, or by 0.04 × 10²¹ V/m² where it is small."]}, "run_times": {"this_property": ["r²SCAN single point with electric field gradients, 2 runs (8 atoms): 14 s (1,100 k-points) and 26 s (2,352 k-points) on 16 vCPUs (AMD EPYC).", "r²SCAN single point (8 atoms, 512 k-points): 45 s on 4 vCPUs (AMD EPYC).", "Together these used 14 vCPU-minutes."]}}